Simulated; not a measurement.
{"material": "amorphous Hf₀.₇Al₀.₃O₁.₃₅N₀.₃₄ on Si", "family": "amorphous insulators on silicon, germanium and other cubic channels", "design": {"channel": "Si", "host": "Hf", "guest": "Al", "share": 0.3, "nitrogen": 0.2}, "what": "one periodic stack of amorphous Hf₀.₇Al₀.₃O₁.₃₅N₀.₃₄ and Si(001), with two interfaces", "formula": "Al13Hf30N17O70Si88", "method": "A stack is periodic, with two abrupt interfaces on Si(001), and has no native oxide, interlayer, hydrogen or fixed charge. The insulator has just enough extra anions to take the electrons of the faces' cut bonds. The insulator was melted and quenched between the faces by the learned potential PET-MAD, with every mass set to 25 u, under restraints that keep the channel whole, its back bonds free of anions, the anions apart and the film unpolarised. Then r²SCAN relaxed it for up to about eight steps at one k-point, with the channel's inner planes held, and lined up the two sides by the potentials at their atoms. The insulator's edges are medians over 6 cells of the glass alone, which PET-MAD quenched and r²SCAN relaxed. They are from PBE0 with 1/ε∞ of exact exchange, in one snapshot of PET-MAD's zero-point and 300 K vibrations. The channel's edges are HSE06's at r²SCAN's lattice, with the valence edge raised as spin–orbit coupling raises r²SCAN's. The code is our DFT code, but for the channel's lattice and spin–orbit shift and the glass's ε∞, which are VASP's.", "check_against_measurements": {"summary": "This method failed its check, against internal photoemission from one group on 12 channels and photoemission from seven groups on silicon. Between channels, a change in the insulator's conduction edge over the channel's valence edge was 0.68 eV off (root mean square), where 0.5 was allowed and predicting no change gives 0.70. A change of insulator was 0.69 eV off for electrons, against 0.64, and 0.87 for holes, against 0.92. Without silica, both were about twice as far off as predicting no change. Against internal photoemission, the conduction edges of insulators other than silica lay 0.5 eV too low on silicon, on average, and 0.5 eV too high on germanium. Barriers for holes were 0.7 eV too high on average, and Al₂O₃'s and HfO₂'s on silicon 0.9 to 2.3 eV too high. Nine of the alloy channels weren't compared, SiGe among them. The channel's gap, which the barrier for electrons subtracts, is unchecked, as are the density, the permittivity and the bonds.", "properties": {}}, "caveats": ["The potential feels no long-range field, and it sets where the ions near the interface end up, and so the interface's dipole. Melting eight pairs again in r²SCAN moved their mean barriers by up to 0.7 eV, and the standard errors leave that out.", "A stack has a gap if r²SCAN gives it over 0.3 eV at its one k-point. The others are averaged in, and the mean is unsound if they are the majority.", "By our own rule, a cell is partly crystallised if its cations' strongest Bragg peak is over half a perfect crystal's. Glassy ones have 0.15 to 0.4 of it, and some lie between.", "The hybrid's gaps of these glasses can miss those of real films by about 2 eV either way. Silica's is 9.9 eV against a measured 8.9 (Afanas'ev and Stesmans, 2000)."], "against_photoemission": "This very pair wasn't compared. In the check's Al₂Hf₂O₇ on Si, the insulator's conduction edge over the channel's valence edge is 0.76 eV below one group's measured value, and the barrier for holes is 1.77 eV above one group's measured value. Nitrogen moves the valence edge, and this design may miss by another amount.", "this_stack": {"electron_barrier_ev": 0.712, "hole_barrier_ev": 3.069, "r2scan_gap_at_one_k_point_ev": 0.908}, "mean_of_all_stacks": {"electron_barrier_ev": 1.181, "hole_barrier_ev": 2.602, "percent_with_a_gap": 80.0}, "partly_crystallised": false, "strongest_bragg_peak_of_the_cations": 0.256, "mean_atom_of_the_channel_faces": {"bonds_to_insulator_anions": 2.0, "bonds_to_insulator_cations": 0.125, "bonds_along_the_face": 0.0, "share_with_under_four_bonds": 0.0}, "largest_force_left_ev_angstrom": 0.131, "quench_ps": 14.1, "structure_from_learned_potential": {"lattice_angstrom": [[10.88, 0.0, 0.0], [0.0, 10.88, 0.0], [0.0, 0.0, 31.786]], "sites_fractional": [["Si", 0.0242, 0.019, 0.43], ["Si", 0.2135, 0.2375, 0.427], ["Si", 0.0253, 0.5207, 0.4308], ["Si", 0.2357, 0.7296, 0.4282], ["Si", 0.4967, 0.047, 0.432], ["Si", 0.7308, 0.2272, 0.4308], ["Si", 0.5233, 0.4993, 0.4306], ["Si", 0.7129, 0.7179, 0.4335], ["Si", 0.1154, 0.3791, 0.3836], ["Si", 0.363, 0.1362, 0.3838], ["Si", 0.1279, 0.8747, 0.3866], ["Si", 0.3768, 0.6139, 0.3882], ["Si", 0.6337, 0.3723, 0.3853], ["Si", 0.8769, 0.1223, 0.3881], ["Si", 0.6063, 0.8737, 0.3936], ["Si", 0.8693, 0.6248, 0.3902], ["Si", 0.9942, 0.2477, 0.3425], ["Si", 0.249, 0.999, 0.3423], ["Si", 0.9965, 0.7501, 0.3447], ["Si", 0.2509, 0.4976, 0.3426], ["Si", 0.5004, 0.2535, 0.3424], ["Si", 0.7444, 0.994, 0.3465], ["Si", 0.4963, 0.748, 0.3451], ["Si", 0.7543, 0.5008, 0.3432], ["Si", 0.125, 0.125, 0.2995], ["Si", 0.375, 0.375, 0.2995], ["Si", 0.125, 0.625, 0.2995], ["Si", 0.375, 0.875, 0.2995], ["Si", 0.625, 0.125, 0.2995], ["Si", 0.875, 0.375, 0.2995], ["Si", 0.625, 0.625, 0.2995], ["Si", 0.875, 0.875, 0.2995], ["Si", 0.0, 0.0, 0.2567], ["Si", 0.25, 0.25, 0.2567], ["Si", 0.0, 0.5, 0.2567], ["Si", 0.25, 0.75, 0.2567], ["Si", 0.5, 0.0, 0.2567], ["Si", 0.75, 0.25, 0.2567], ["Si", 0.5, 0.5, 0.2567], ["Si", 0.75, 0.75, 0.2567], ["Si", 0.125, 0.375, 0.2139], ["Si", 0.375, 0.125, 0.2139], ["Si", 0.125, 0.875, 0.2139], ["Si", 0.375, 0.625, 0.2139], ["Si", 0.625, 0.375, 0.2139], ["Si", 0.875, 0.125, 0.2139], ["Si", 0.625, 0.875, 0.2139], ["Si", 0.875, 0.625, 0.2139], ["Si", 0.0, 0.25, 0.1711], ["Si", 0.25, 0.0, 0.1711], ["Si", 0.0, 0.75, 0.1711], ["Si", 0.25, 0.5, 0.1711], ["Si", 0.5, 0.25, 0.1711], ["Si", 0.75, 0.0, 0.1711], ["Si", 0.5, 0.75, 0.1711], ["Si", 0.75, 0.5, 0.1711], ["Si", 0.125, 0.125, 0.1284], ["Si", 0.375, 0.375, 0.1284], ["Si", 0.125, 0.625, 0.1284], ["Si", 0.375, 0.875, 0.1284], ["Si", 0.625, 0.125, 0.1284], ["Si", 0.875, 0.375, 0.1284], ["Si", 0.625, 0.625, 0.1284], ["Si", 0.875, 0.875, 0.1284], ["Si", 0.007, 0.9955, 0.0883], ["Si", 0.2511, 0.2591, 0.0837], ["Si", 0.9934, 0.5049, 0.0841], ["Si", 0.2505, 0.7529, 0.0844], ["Si", 0.5028, 0.9903, 0.0841], ["Si", 0.7586, 0.2453, 0.0874], ["Si", 0.5012, 0.4941, 0.0824], ["Si", 0.7423, 0.7536, 0.0867], ["Si", 0.1197, 0.388, 0.0393], ["Si", 0.3861, 0.1284, 0.0447], ["Si", 0.1303, 0.8867, 0.0417], ["Si", 0.362, 0.6204, 0.0402], ["Si", 0.6504, 0.3713, 0.0422], ["Si", 0.8836, 0.1155, 0.0472], ["Si", 0.6191, 0.8545, 0.0374], ["Si", 0.8649, 0.6396, 0.0429], ["Si", 0.0263, 0.2208, 0.0047], ["Si", 0.248, 0.0293, 0.0002], ["Si", 0.9804, 0.7795, 0.0027], ["Si", 0.1888, 0.5617, 0.9949], ["Si", 0.558, 0.2051, 0.0066], ["Si", 0.7604, 0.9887, 0.0053], ["Si", 0.5118, 0.6869, 0.9917], ["Si", 0.7469, 0.5226, 0.9953], ["O", 0.9352, 0.755, 0.7359], ["O", 0.4969, 0.0209, 0.7873], ["O", 0.3221, 0.342, 0.5493], ["O", 0.2558, 0.528, 0.9504], ["Al", 0.4153, 0.2446, 0.8856], ["O", 0.615, 0.6091, 0.4471], ["O", 0.3951, 0.2659, 0.6351], ["O", 0.6957, 0.3329, 0.9184], ["N", 0.5049, 0.84, 0.6939], ["N", 0.8682, 0.8911, 0.9743], ["N", 0.6633, 0.1008, 0.9819], ["Hf", 0.0926, 0.8256, 0.7586], ["Hf", 0.1491, 0.9887, 0.8435], ["O", 0.2605, 0.2113, 0.8936], ["Hf", 0.4843, 0.7808, 0.6101], ["N", 0.0644, 0.5654, 0.6797], ["Al", 0.7151, 0.1699, 0.5258], ["Hf", 0.2571, 0.9349, 0.5878], ["N", 0.6455, 0.157, 0.646], ["Al", 0.571, 0.4186, 0.9407], ["O", 0.5442, 0.6268, 0.6338], ["Hf", 0.8333, 0.085, 0.7563], ["O", 0.8631, 0.7518, 0.6626], ["O", 0.4334, 0.7496, 0.7773], ["Al", 0.8744, 0.88, 0.7009], ["O", 0.5198, 0.2327, 0.8394], ["O", 0.5132, 0.2734, 0.9612], ["O", 0.2031, 0.3663, 0.6541], ["O", 0.7707, 0.7632, 0.4778], ["O", 0.2534, 0.5916, 0.8568], ["O", 0.6627, 0.8494, 0.6162], ["O", 0.987, 0.3154, 0.884], ["O", 0.1231, 0.1269, 0.4432], ["O", 0.647, 0.6803, 0.7368], ["O", 0.2193, 0.5934, 0.5301], ["N", 0.9901, 0.9897, 0.7263], ["O", 0.234, 0.9108, 0.7908], ["Hf", 0.3172, 0.7548, 0.8224], ["Hf", 0.6583, 0.7341, 0.8602], ["O", 0.1527, 0.6751, 0.7933], ["O", 0.8198, 0.1982, 0.5662], ["Hf", 0.6014, 0.0353, 0.8434], ["O", 0.0185, 0.856, 0.8225], ["O", 0.6284, 0.4887, 0.7924], ["Al", 0.1226, 0.5415, 0.8258], ["N", 0.6004, 0.5608, 0.9741], ["O", 0.0824, 0.6696, 0.984], ["N", 0.1409, 0.13, 0.9815], ["O", 0.1273, 0.6292, 0.44], ["Hf", 0.0953, 0.1939, 0.9203], ["Hf", 0.0289, 0.3818, 0.6768], ["O", 0.6267, 0.1194, 0.4293], ["O", 0.8881, 0.8316, 0.568], ["O", 0.2015, 0.1464, 0.8061], ["O", 0.2065, 0.781, 0.7108], ["Hf", 0.6141, 0.401, 0.8438], ["Hf", 0.8265, 0.9354, 0.9126], ["Hf", 0.859, 0.4556, 0.8951], ["Al", 0.9279, 0.7224, 0.8377], ["Al", 0.9223, 0.6323, 0.6983], ["Al", 0.6409, 0.1749, 0.9302], ["Hf", 0.4909, 0.1456, 0.6042], ["O", 0.2917, 0.7813, 0.4716], ["O", 0.8453, 0.7799, 0.8817], ["O", 0.7486, 0.1057, 0.8934], ["Al", 0.2119, 0.6483, 0.6763], ["N", 0.2953, 0.8977, 0.8711], ["N", 0.0039, 0.0549, 0.8863], ["O", 0.1724, 0.9636, 0.6439], ["Al", 0.0976, 0.2619, 0.7811], ["O", 0.4371, 0.7303, 0.947], ["O", 0.3384, 0.5566, 0.6954], ["N", 0.4632, 0.4188, 0.8944], ["O", 0.9653, 0.1755, 0.7963], ["O", 0.3044, 0.7494, 0.6382], ["Al", 0.7415, 0.5799, 0.7672], ["Hf", 0.3726, 0.3682, 0.6899], ["Hf", 0.5781, 0.8471, 0.755], ["O", 0.3838, 0.8017, 0.5586], ["O", 0.6993, 0.5499, 0.8779], ["Hf", 0.3686, 0.5784, 0.9043], ["O", 0.97, 0.9633, 0.4734], ["Hf", 0.3302, 0.9018, 0.6812], ["O", 0.0524, 0.1859, 0.6362], ["O", 0.4868, 0.4103, 0.4709], ["O", 0.7213, 0.0115, 0.5198], ["O", 0.9679, 0.2711, 0.9608], ["Hf", 0.3481, 0.1161, 0.7681], ["O", 0.8409, 0.5052, 0.9549], ["O", 0.4383, 0.0993, 0.4769], ["O", 0.3669, 0.2805, 0.7439], ["O", 0.0181, 0.4528, 0.4764], ["O", 0.0885, 0.3594, 0.5663], ["N", 0.6282, 0.8918, 0.8979], ["Hf", 0.635, 0.9701, 0.6647], ["O", 0.2926, 0.1123, 0.5768], ["Hf", 0.5214, 0.6117, 0.6937], ["O", 0.3346, 0.9682, 0.9635], ["Hf", 0.1618, 0.4332, 0.5156], ["O", 0.8368, 0.5212, 0.7266], ["Hf", 0.431, 0.9038, 0.9163], ["O", 0.7499, 0.2276, 0.7363], ["N", 0.5506, 0.4279, 0.6939], ["Hf", 0.6944, 0.3102, 0.6853], ["O", 0.4696, 0.7002, 0.8647], ["O", 0.7885, 0.3442, 0.8442], ["N", 0.8554, 0.334, 0.6548], ["O", 0.5017, 0.1015, 0.9019], ["O", 0.7598, 0.0788, 0.8149], ["Al", 0.8258, 0.8361, 0.6163], ["Hf", 0.8606, 0.1702, 0.6226], ["O", 0.0788, 0.257, 0.7241], ["Hf", 0.4261, 0.2684, 0.5024], ["N", 0.2765, 0.0521, 0.7152], ["Hf", 0.8471, 0.8913, 0.5115], ["O", 0.1202, 0.4034, 0.8017], ["O", 0.1566, 0.8574, 0.5469], ["O", 0.2547, 0.3051, 0.4723], ["O", 0.5587, 0.2065, 0.5473], ["N", 0.4443, 0.9717, 0.627], ["O", 0.8418, 0.9807, 0.6471], ["O", 0.7976, 0.6748, 0.8094], ["N", 0.7289, 0.9488, 0.7243], ["O", 0.6416, 0.8634, 0.8161], ["Al", 0.257, 0.7476, 0.5235], ["O", 0.9867, 0.5773, 0.8573], ["Hf", 0.2162, 0.2741, 0.5978], ["Hf", 0.1091, 0.0857, 0.6891], ["Hf", 0.8842, 0.1849, 0.8528], ["O", 0.7435, 0.2564, 0.4806]]}, "structure_after_r2scan": {"lattice_angstrom": [[10.88, 0.0, 0.0], [0.0, 10.88, 0.0], [0.0, 0.0, 31.786]], "sites_fractional": [["Si", 0.0267, 0.0204, 0.4279], ["Si", 0.2155, 0.2389, 0.4248], ["Si", 0.027, 0.5231, 0.4284], ["Si", 0.2376, 0.7316, 0.4261], ["Si", 0.5006, 0.0476, 0.4293], ["Si", 0.7316, 0.2294, 0.4282], ["Si", 0.5254, 0.5022, 0.428], ["Si", 0.7147, 0.7198, 0.431], ["Si", 0.1165, 0.3807, 0.3824], ["Si", 0.3648, 0.1371, 0.3828], ["Si", 0.1296, 0.8762, 0.3854], ["Si", 0.3774, 0.6146, 0.3872], ["Si", 0.6347, 0.3742, 0.3838], ["Si", 0.8786, 0.1234, 0.3872], ["Si", 0.6079, 0.8739, 0.3923], ["Si", 0.87, 0.6262, 0.3892], ["Si", 0.9956, 0.2482, 0.3418], ["Si", 0.2498, 0.0004, 0.3414], ["Si", 0.9979, 0.7506, 0.344], ["Si", 0.2518, 0.4986, 0.3418], ["Si", 0.5013, 0.2542, 0.3416], ["Si", 0.7454, 0.9951, 0.3458], ["Si", 0.4972, 0.7479, 0.3442], ["Si", 0.7556, 0.5022, 0.3421], ["Si", 0.125, 0.125, 0.2995], ["Si", 0.375, 0.375, 0.2995], ["Si", 0.125, 0.625, 0.2995], ["Si", 0.375, 0.875, 0.2995], ["Si", 0.625, 0.125, 0.2995], ["Si", 0.875, 0.375, 0.2995], ["Si", 0.625, 0.625, 0.2995], ["Si", 0.875, 0.875, 0.2995], ["Si", 0.0, 0.0, 0.2567], ["Si", 0.25, 0.25, 0.2567], ["Si", 0.0, 0.5, 0.2567], ["Si", 0.25, 0.75, 0.2567], ["Si", 0.5, 0.0, 0.2567], ["Si", 0.75, 0.25, 0.2567], ["Si", 0.5, 0.5, 0.2567], ["Si", 0.75, 0.75, 0.2567], ["Si", 0.125, 0.375, 0.2139], ["Si", 0.375, 0.125, 0.2139], ["Si", 0.125, 0.875, 0.2139], ["Si", 0.375, 0.625, 0.2139], ["Si", 0.625, 0.375, 0.2139], ["Si", 0.875, 0.125, 0.2139], ["Si", 0.625, 0.875, 0.2139], ["Si", 0.875, 0.625, 0.2139], ["Si", 0.0, 0.25, 0.1711], ["Si", 0.25, 0.0, 0.1711], ["Si", 0.0, 0.75, 0.1711], ["Si", 0.25, 0.5, 0.1711], ["Si", 0.5, 0.25, 0.1711], ["Si", 0.75, 0.0, 0.1711], ["Si", 0.5, 0.75, 0.1711], ["Si", 0.75, 0.5, 0.1711], ["Si", 0.125, 0.125, 0.1284], ["Si", 0.375, 0.375, 0.1284], ["Si", 0.125, 0.625, 0.1284], ["Si", 0.375, 0.875, 0.1284], ["Si", 0.625, 0.125, 0.1284], ["Si", 0.875, 0.375, 0.1284], ["Si", 0.625, 0.625, 0.1284], ["Si", 0.875, 0.875, 0.1284], ["Si", 0.0056, 0.997, 0.0878], ["Si", 0.2516, 0.2599, 0.0831], ["Si", 0.9942, 0.504, 0.084], ["Si", 0.2498, 0.7536, 0.0842], ["Si", 0.5015, 0.9904, 0.0839], ["Si", 0.7577, 0.2459, 0.0871], ["Si", 0.5, 0.4945, 0.082], ["Si", 0.742, 0.7532, 0.0864], ["Si", 0.1181, 0.3869, 0.038], ["Si", 0.3845, 0.1272, 0.0438], ["Si", 0.1287, 0.8866, 0.0413], ["Si", 0.3614, 0.6217, 0.0392], ["Si", 0.6465, 0.3692, 0.0412], ["Si", 0.8822, 0.117, 0.0462], ["Si", 0.6163, 0.853, 0.0367], ["Si", 0.8637, 0.6365, 0.0429], ["Si", 0.0224, 0.2223, 0.0027], ["Si", 0.2437, 0.0298, 0.9997], ["Si", 0.9803, 0.7756, 0.0027], ["Si", 0.1898, 0.5606, 0.9942], ["Si", 0.5562, 0.2016, 0.0051], ["Si", 0.7603, 0.9859, 0.0058], ["Si", 0.511, 0.6876, 0.9906], ["Si", 0.7445, 0.5209, 0.9949], ["O", 0.9396, 0.7527, 0.7349], ["O", 0.5014, 0.023, 0.7842], ["O", 0.3277, 0.344, 0.5472], ["O", 0.2545, 0.5297, 0.9485], ["Al", 0.4167, 0.2419, 0.8852], ["O", 0.6164, 0.612, 0.4448], ["O", 0.399, 0.2661, 0.6334], ["O", 0.6939, 0.3322, 0.9167], ["N", 0.5087, 0.8435, 0.6917], ["N", 0.8662, 0.8884, 0.9737], ["N", 0.663, 0.0973, 0.9805], ["Hf", 0.0971, 0.8248, 0.7583], ["Hf", 0.1561, 0.9915, 0.843], ["O", 0.2616, 0.2002, 0.89], ["Hf", 0.4894, 0.7818, 0.6084], ["N", 0.0655, 0.5646, 0.6777], ["Al", 0.7163, 0.1709, 0.5233], ["Hf", 0.2629, 0.9358, 0.586], ["N", 0.6514, 0.1602, 0.6443], ["Al", 0.5692, 0.4153, 0.9407], ["O", 0.5497, 0.6305, 0.6338], ["Hf", 0.835, 0.0849, 0.7553], ["O", 0.8666, 0.7543, 0.6615], ["O", 0.4302, 0.753, 0.7739], ["Al", 0.8782, 0.8776, 0.701], ["O", 0.5203, 0.23, 0.8385], ["O", 0.5122, 0.2679, 0.959], ["O", 0.2076, 0.3718, 0.6507], ["O", 0.7752, 0.7652, 0.4751], ["O", 0.2561, 0.5894, 0.8555], ["O", 0.6674, 0.8516, 0.6147], ["O", 0.9894, 0.3144, 0.8815], ["O", 0.125, 0.1288, 0.4411], ["O", 0.6465, 0.6814, 0.7369], ["O", 0.2257, 0.5929, 0.5268], ["N", 0.993, 0.9892, 0.7247], ["O", 0.2369, 0.9139, 0.7897], ["Hf", 0.3216, 0.7523, 0.8216], ["Hf", 0.66, 0.7318, 0.8595], ["O", 0.1583, 0.6738, 0.7914], ["O", 0.8215, 0.1969, 0.5643], ["Hf", 0.6024, 0.0342, 0.8424], ["O", 0.0233, 0.8546, 0.8215], ["O", 0.631, 0.4862, 0.7916], ["Al", 0.1246, 0.5423, 0.8249], ["N", 0.599, 0.5617, 0.9725], ["O", 0.0823, 0.6681, 0.9825], ["N", 0.1381, 0.1311, 0.9799], ["O", 0.1267, 0.6337, 0.4374], ["Hf", 0.0966, 0.1938, 0.9189], ["Hf", 0.0336, 0.3808, 0.6738], ["O", 0.6315, 0.118, 0.4255], ["O", 0.8903, 0.8351, 0.5662], ["O", 0.2013, 0.1487, 0.8029], ["O", 0.2079, 0.7797, 0.7092], ["Hf", 0.6153, 0.4, 0.8436], ["Hf", 0.8194, 0.9314, 0.9132], ["Hf", 0.8591, 0.4512, 0.895], ["Al", 0.9294, 0.7232, 0.8372], ["Al", 0.9227, 0.6318, 0.6969], ["Al", 0.6428, 0.1735, 0.9291], ["Hf", 0.4958, 0.1472, 0.6023], ["O", 0.2949, 0.7832, 0.4694], ["O", 0.8474, 0.7822, 0.8805], ["O", 0.7486, 0.1038, 0.8915], ["Al", 0.2134, 0.6483, 0.6746], ["N", 0.304, 0.8971, 0.8689], ["N", 0.0095, 0.0562, 0.8836], ["O", 0.1767, 0.9661, 0.642], ["Al", 0.0978, 0.2637, 0.7794], ["O", 0.4395, 0.7313, 0.945], ["O", 0.3406, 0.557, 0.6933], ["N", 0.4625, 0.4167, 0.8935], ["O", 0.964, 0.1796, 0.7939], ["O", 0.3072, 0.7499, 0.6365], ["Al", 0.7417, 0.5803, 0.7666], ["Hf", 0.3755, 0.3692, 0.6874], ["Hf", 0.5782, 0.85, 0.7539], ["O", 0.3896, 0.8002, 0.5566], ["O", 0.7027, 0.5481, 0.8764], ["Hf", 0.3707, 0.5776, 0.9034], ["O", 0.9744, 0.9641, 0.4717], ["Hf", 0.3318, 0.9002, 0.6799], ["O", 0.0545, 0.1888, 0.6348], ["O", 0.4886, 0.4138, 0.4686], ["O", 0.7253, 0.0134, 0.5157], ["O", 0.9646, 0.2702, 0.958], ["Hf", 0.3494, 0.1154, 0.7665], ["O", 0.8375, 0.504, 0.9539], ["O", 0.4447, 0.1024, 0.4743], ["O", 0.3713, 0.2767, 0.7404], ["O", 0.0231, 0.4543, 0.4742], ["O", 0.0928, 0.3574, 0.5636], ["N", 0.6296, 0.889, 0.8971], ["Hf", 0.6412, 0.9718, 0.6631], ["O", 0.296, 0.1133, 0.5745], ["Hf", 0.5228, 0.6129, 0.6933], ["O", 0.3277, 0.9683, 0.9619], ["Hf", 0.1657, 0.4329, 0.5131], ["O", 0.8313, 0.5222, 0.7239], ["Hf", 0.4311, 0.9081, 0.9167], ["O", 0.7541, 0.2269, 0.7338], ["N", 0.5516, 0.4296, 0.6908], ["Hf", 0.7, 0.3153, 0.6839], ["O", 0.4729, 0.6927, 0.8612], ["O", 0.788, 0.3399, 0.8437], ["N", 0.8589, 0.335, 0.6525], ["O", 0.5035, 0.0982, 0.9008], ["O", 0.7609, 0.0752, 0.8131], ["Al", 0.8311, 0.8385, 0.6149], ["Hf", 0.8625, 0.171, 0.6205], ["O", 0.0834, 0.2584, 0.7219], ["Hf", 0.4307, 0.271, 0.4997], ["N", 0.2787, 0.0507, 0.7133], ["Hf", 0.8506, 0.8925, 0.509], ["O", 0.1209, 0.4066, 0.7987], ["O", 0.1638, 0.8567, 0.5452], ["O", 0.2586, 0.3056, 0.4703], ["O", 0.5621, 0.206, 0.5456], ["N", 0.4482, 0.9724, 0.6241], ["O", 0.8448, 0.9839, 0.6447], ["O", 0.7991, 0.6762, 0.8081], ["N", 0.7318, 0.9479, 0.7224], ["O", 0.638, 0.8612, 0.8154], ["Al", 0.2636, 0.7477, 0.5214], ["O", 0.9883, 0.5776, 0.8555], ["Hf", 0.2222, 0.276, 0.5951], ["Hf", 0.1119, 0.0858, 0.6876], ["Hf", 0.8866, 0.182, 0.8516], ["O", 0.7402, 0.2592, 0.4783]]}, "definitions": "The barrier for holes is the channel's valence edge less the insulator's, and that for electrons is the insulator's conduction edge less the channel's. By our own rule, the glass's valence edge passes over one filled level for every 20 anions, which in oxides usually puts it 0.2 to 0.7 eV under the highest, and with nitrogen can put it further. Its conduction edge passes over up to as many empty levels that are spread over fewer than ten atoms.", "run_times": ["r²SCAN and HSE06 on the channel's crystal in our DFT code (8 atoms): 26 s on 16 vCPUs (Intel Xeon).", "melt, quench and vibrations of the glass with PET-MAD, 6 runs (107 atoms): 1,385 to 3,462 s each on 4 vCPUs (AMD EPYC, Intel Xeon).", "r²SCAN relaxation of the glass in our DFT code, 6 runs (107 atoms): 176 to 462 s each on 16 vCPUs (AMD EPYC, Intel Xeon).", "levels of the glass in our DFT code, once with HSE06 and twice with dielectric-dependent PBE0, 6 runs (107 atoms): 370 to 725 s each on 16 vCPUs (AMD EPYC, Intel Xeon).", "melt and quench of the insulator on the channel with PET-MAD, 10 runs (218 atoms): 1,037 to 1,689 s each on 16 vCPUs (AMD EPYC).", "r²SCAN relaxation of the stack in our DFT code, 10 runs (218 atoms): 164 to 442 s each on 16 vCPUs (Intel Xeon)."]}